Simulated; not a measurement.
{"formula": "CaGeF6", "space_group": "R-3", "property": "band gap", "method": {"name": "HSE06, without phonons or spin–orbit coupling, but for the values that name the coupling", "program": "dft"}, "notes": ["Coordinates of k are in the reciprocal axes of the conventional cell."], "values": {"band_gap_eV": 8.99, "gap_type": "indirect", "valence_top_at": "zone-boundary point k = (0.5, 0, 0.5)", "conduction_bottom_at": "Γ", "least_direct_gap_eV": 9.03, "least_direct_gap_at": "Γ", "band_gap_with_spin_orbit_eV": 8.99}, "structure": {"cell": {"a": 5.294, "c": 14.167}, "sites": [["Ca", "3a", 0, 0, 0], ["Ge", "3b", 0, 0, 0.5], ["F", "18f", 0.0712, 0.3766, 0.0931]], "relaxed_in": "r²SCAN", "starting_structure": "a calculated one from the Open Quantum Materials Database"}, "ground_state": {"method": "r²SCAN", "program": "dft", "energy_above_hull_meV_per_atom": 0, "band_gap_eV": 7.48, "magnetic_order": "none"}, "notes_on_the_results": {"notes": ["Spin–orbit coupling doesn't change the gap in r²SCAN on this structure, and so is taken not to change HSE06's."], "on_the_method": {"known_error": "In our tests on 19 halides to which it gave over 6 eV, HSE06 was 2 eV narrower than the measured gap on average."}}, "run_times": {"this_property": ["HSE06 single point (8 atoms, 4×4×4 k-mesh): 5 s on 16 vCPUs (AMD EPYC).", "r²SCAN+SOC single point with band energies (8 atoms, 98 k-points, with a search for the band edges over many further k-points): 8 s on 16 vCPUs (AMD EPYC).", "Together these used 3.5 vCPU-minutes.", "Of these, the runs added for a study of the band edges with spin–orbit coupling (methods run: r²SCAN+SOC) used 2.1 vCPU-minutes.", "A calculation may also rest on runs that weren't added for it."]}}